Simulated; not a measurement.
{"formula": "BaSbO2Cl", "space_group": "Cmcm", "property": "elastic stiffness", "method": {"name": "r²SCAN, from the stresses under strains of about 1% with the atoms relaxed, at 0 K", "program": "dft", "known_error": "In our tests of r²SCAN on semiconductors and insulators without moments, the bulk modulus was typically 6% from the measured one (167 crystals), and the shear modulus 4%, mostly too high (57)."}, "notes": ["The constants are the independent ones, in Voigt's notation, with x along a and y in the plane of a and b.", "The first three moduli are a polycrystal's, as Hill's means of Reuss's and Voigt's bounds, and they give the sound speeds and the Debye temperature. The hydrostatic bulk modulus is a single crystal's, in the limit of zero pressure. The minimum conductivity is Cahill's estimate of what vibrations alone would carry in the same solid fully disordered, at high temperature, and isn't the crystal's.", "An elastically stable crystal can still have unstable vibrations.", "The values leave out spin–orbit coupling.", "The remaining notes are on the crystal's structure and ground state.", "The gap in r²SCAN is typically 20 to 30% too narrow, by our tests."], "caution": "Some of these results are doubtful; see the notes after them.", "structure": {"cell": {"a": 5.88, "b": 12.924, "c": 5.544}, "sites": [["Ba", "4c", 0, 0.1278, 0.25], ["Sb", "4c", 0, 0.4311, 0.25], ["O", "8e", 0.2837, 0, 0], ["Cl", "4c", 0, 0.7518, 0.25]], "relaxed_in": "r²SCAN", "starting_structure": "a measured one from the Crystallography Open Database"}, "values": {"bulk_modulus_GPa": 47.8, "shear_modulus_GPa": 23.3, "young_modulus_GPa": 60.2, "poisson_ratio": 0.29, "elastically_stable": true, "elastic_constants_GPa": {"C11": 97.9, "C12": 29.4, "C13": 25.8, "C22": 48.5, "C23": 29.6, "C33": 160, "C44": 31.7, "C55": 10.0, "C66": 20.9}, "density_g_per_cm3": 5.15, "hydrostatic_bulk_modulus_GPa": 42.7, "bulk_modulus_bounds_GPa": [42.7, 52.9], "shear_modulus_bounds_GPa": [19.4, 27.3], "universal_anisotropy_index": 2.3, "bulk_over_shear_modulus": 2.05, "young_moduli_along_x_y_z_GPa": [79.6, 36.6, 141], "linear_compressibilities_along_x_y_z_per_TPa": [4.67, 16.3, 2.49], "longitudinal_sound_speed_km_per_s": 3.92, "transverse_sound_speed_km_per_s": 2.13, "mean_sound_speed_km_per_s": 2.38, "debye_temperature_K": 256, "minimum_lattice_thermal_conductivity_W_per_m_K": 0.6}, "ground_state": {"method": "r²SCAN", "program": "dft", "energy_above_hull_meV_per_atom": 0, "magnetic_order": "none"}, "notes_on_the_results": {"notes": ["The crystal is so anisotropic that its polycrystal's shear modulus, and what follows from that, is only a rough guide."]}, "run_times": {"this_property": ["r²SCAN relaxation in a fixed cell for the elastic constants, 6 runs (10 atoms, 96 k-points): from 9 s to 13 s (both of those: 5 steps) on 16 vCPUs (AMD EPYC), summing to 69 s.", "r²SCAN relaxation in a fixed cell for the elastic constants (10 atoms, 96 k-points, 3 steps): 18 s on 4 vCPUs (AMD EPYC).", "Together these used 20 vCPU-minutes."]}}